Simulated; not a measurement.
{"fragment": "CHCHC", "formula": "C3H2", "covered_by": "O*, 12 in the cell, or 11.8 a nm²", "face": "Ru(0001)", "about": "Part of a network of reactions for the thermal atomic layer deposition of Ru on itself. The slab was cut from the crystal at rev-vdW-DF2's lattice (a = 2.711, c = 4.276 Å), and is 6.4 Å thick, with its lowest 50% of atoms held. In rev-vdW-DF2's tests of this slab with Cl, CO and an adatom, a finer k-mesh than the energies' moved an energy of adsorption by up to 0.01 eV (0.5%), a wider cell (where the site was the same) by 0.01 eV (0.6%), and more held layers by 0.07 eV (3.3%), where the percentages are of those energies' mean size.", "method": "Plane-wave PAW DFT in our DFT code. rev-vdW-DF2 made the structures and vibrations, from starts that learned potentials proposed, and r²SCAN+rVV10, optB88-vdW and RPBE are single points on those structures. optB88-vdW is close kin to rev-vdW-DF2, so their agreement shows little. RPBE has no dispersion, so it binds large fragments too weakly, to the slab and to each other. A star marks what is adsorbed. Energies are electronic, with no zero-point energy unless they say so. PET-MAD ran with D3 dispersion. The slab is Ru64, with its lowest 32 atoms held, in a cell of 1.02 nm² by 22.5 Å, with a dipole correction. Its k-mesh is 2×2 shifted for structures and 3×3 shifted for energies, which are extrapolated from a Gaussian smearing of 0.2 eV. Each energy had a search for lower electronic states. rev-vdW-DF2's also tested for a magnet, and the other methods have spin only where it found one. In a bond or a structure the slab's atoms are marked (s) and the layer's (l), and z is from the slab's highest atom under the layer alone. Atoms count as bonded within 1.22 times the sum of their covalent radii plus 0.1 Å, and hollows of different stacking aren't told apart. Wavenumbers are with the slab held still, so by the reduced mass the stretch of a bond to one of its atoms is too low, by up to about half where that atom is much the lighter. The layer is held still too, so the stretch of a heavy atom's bond to one of its light atoms can be several times too low. The layer's copies are spectators, and whatever the equation names is added to them. Every structure has that same count, which stay whole on the slab but are arranged anew, and its energy is taken against the layer alone, as its own search arranged it, which needn't be the lowest way. What is added can squeeze the spectators into the rest of a small cell, which can cost more than on a wide face at this coverage. Only a metal atom that is added, bare or in a complex, may bond to spectators, and not if one of its ligands is their like. Any other bond to one counts as another species, and so as another step. Whether such a layer would form, or last at a process's temperature, isn't tested here.", "the_layer_alone_in_rev-vdW-DF2": {"copies_by_their_bonds": {"O to 3 Ru": 12}}, "known_errors": ["Against 9 binding energies of H, O and small molecules on Ru, Rh and Ir, derived from measurements, the mean absolute error was 0.33 eV (29% of the mean size) in rev-vdW-DF2, 0.49 (43%) in r²SCAN+rVV10, 0.33 (29%) in optB88-vdW and 0.29 (25%) in RPBE. In rev-vdW-DF2, all of them were too strong. RPBE's error is mostly that of NH₃ and two alkanes, which it binds too weakly or not at all. In rev-vdW-DF2, 7 differences between them of over 0.2 eV (0.61 on average) were 25% off, and 100% had the right sign. So rev-vdW-DF2 missed our pass mark (0.2 eV and 25%, with differences under 50% off and 85% right in sign). Trends between faces are barely tested. No measured case had a halogen, a precursor or a large ligand, or was on Mo or a compound.", "That check is of clean faces. Among spectators only two values were checked, water's binding among O on Ru and CO's barrier to burning among O on Rh (with 0.44 of a layer, against the measured 0.5), and the mean absolute error was 0.18 eV (20% of the mean size) in rev-vdW-DF2, 0.33 (37%) in r²SCAN+rVV10, 0.18 (21%) in optB88-vdW and 0.27 (30%) in RPBE. These are too few for a pass.", "A lower arrangement may exist. A fragment that is no step's reactant has seldom had such a start.", "Of 161 random states and tops on covered faces, a search twice as long from another seed found one lower by over 0.1 eV for 29 (18%), by 1.12 eV at most, and only a higher one for 25. It found one for 1 of the 2 that had none.", "In 14 random cases with no spin in the narrower cells, VASP's r²SCAN+rVV10 gave the saddles' heights over their two ends within 0.008 eV of this program's on average (1.0% of their mean size), and 0.04 eV at worst."], "search": "The learned potential PET-MAD relaxed 56 starts, and then 48 changes to the lowest. Some were set aside, as it broke up (5 starts); it bonded to a spectator (3 starts); a spectator rose out of contact with the slab (1 start). Another learned potential relaxed the lowest again. DFT relaxed 4 of the proposed structures.", "reaction": "3 CH4(g) → CHCHC* + 5 H2(g)", "its_energy_eV": {"covered": {"rev-vdW-DF2": 4.38, "r²SCAN+rVV10": 4.63, "optB88-vdW": 4.52, "RPBE": 5.73, "range": "1.35 eV, 28% of their mean size (0.25 eV without RPBE)", "signs": "agree"}, "clean": {"rev-vdW-DF2": 2.56, "r²SCAN+rVV10": 2.81, "optB88-vdW": 2.69, "RPBE": 3.69}}, "rise_from_the_clean_face_eV": {"rev-vdW-DF2": 1.82, "r²SCAN+rVV10": 1.81, "optB88-vdW": 1.83, "RPBE": 2.04, "range": "0.23 eV, 12% of their mean size (0.02 eV without RPBE)", "signs": "agree"}, "in_rev-vdW-DF2": {"bonded": "C to 3 Ru; C to 1 Ru; C to 2 Ru", "bonded_on_the_clean_face": "C to 3 Ru; C to 1 Ru; C to 2 Ru", "bonds_to_the_slab_Å": {"C1–Ru(s)": [1.98, 1.99, 2.01], "C2–Ru(s)": [2.23], "C4–Ru(s)": [2.08, 2.23]}, "own_bonds_Å": {"C1–C2": 1.42, "C2–H3": 1.1, "C2–C4": 1.42, "C4–H5": 1.1}, "bader_charge_e": -0.47, "bader_charges_e": {"C1": -0.4, "C2": -0.03, "H3": 0.11, "C4": -0.25, "H5": 0.11}, "work_function_eV": {"the_layer_alone": 6.48, "with_it": 5.86}, "wavenumbers_cm-1": "278 310 410 464 547 597 726 797 888 1073 1150 1217 1321 3035 3049", "to_the_nearest_spectators_Å": ["H5–O(l) 2.44", "C4–O(l) 2.62", "C1–O(l) 2.77"], "structure_Å": "C1 0.00 0.00 1.17; C2 -0.21 1.07 2.08; H3 0.47 1.30 2.90; C4 -1.24 1.97 1.68; H5 -1.46 2.82 2.34; Ru(s) -1.35 -0.88 0.00; Ru(s) 0.06 1.57 -0.08; Ru(s) 1.40 -0.84 0.04; Ru(s) -2.60 1.51 0.17; O(l) -2.60 4.64 1.20; O(l) -2.72 -0.15 1.24; O(l) -1.32 -2.43 1.26"}, "run_times": ["a search for a fragment's layers with the learned potential PET-MAD (82 atoms): 707 s on 16 vCPUs (AMD EPYC).", "anneals by molecular dynamics, and relaxations with a learned potential, and not DFT (76 atoms): 113 s on one shared H100.", "relaxations with a learned potential, and not DFT, 2 runs (76 to 81 atoms): 1 s each on one shared H100.", "rev-vdW-DF2 relaxation of a slab in our DFT code, 9 runs (76 to 81 atoms): 34 to 90 s each on 16 vCPUs (AMD EPYC, Intel Xeon).", "rev-vdW-DF2 single point on a slab in our DFT code, with a search for lower electronic states, 3 runs (76 to 81 atoms): 17 to 233 s each on 16 vCPUs (AMD EPYC).", "a search for a fragment's poses with the learned potential PET-MAD (69 atoms): 114 s on 16 vCPUs (AMD EPYC).", "a search for a fragment's poses among spectators with the learned potential PET-MAD (81 atoms): 220 s on 16 vCPUs (AMD EPYC).", "r²SCAN+rVV10 single point on a slab in our DFT code, with a search for lower electronic states, 2 runs (76 to 81 atoms): 132 to 156 s each on 16 vCPUs (AMD EPYC).", "optB88-vdW single point on a slab in our DFT code, with a search for lower electronic states, 2 runs (76 to 81 atoms): 44 to 118 s each on 16 vCPUs (AMD EPYC, Intel Xeon).", "RPBE single point on a slab in our DFT code, with a search for lower electronic states, 2 runs (76 to 81 atoms): 33 to 41 s each on 16 vCPUs (AMD EPYC).", "rev-vdW-DF2 force constants of an adsorbate by finite differences in our DFT code (81 atoms): 883 s on 16 vCPUs (Intel Xeon)."]}